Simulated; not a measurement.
{"formula": "Ba2CrTe3", "space_group": "Pnma", "property": "electric field gradients and quadrupole couplings", "method": {"name": "r²SCAN+rVV10", "program": "dft", "known_error": "In our tests on 74 crystals, none a known magnet or with a U, 83 quadrupole couplings lay typically 10% from the measured ones, but small ones can be far off, and in four salts with nearly degenerate d orbitals Fe's Mössbauer splittings were mostly 1.6 to 3 times too large."}, "notes": ["The gradients are for atoms at rest. Vzz is the tensor's principal value of largest size. A coupling is the size of eQVzz/h, for the isotope's tabulated quadrupole moment Q (Stone, IAEA, INDC(NDS)-0833, 2021). A site's number counts its element's sites in the structure's order.", "Spin–orbit coupling is left out, which can move the gradients at and beside Te. In our tests it moved some heavy elements' by next to nothing, and Bi's in Bi₂Se₃ by over half.", "The gradients are those of the magnetic state, whose order, uneven filling of the orbitals or slight distortion can give a site a gradient or an asymmetry that the structure's symmetry forbids. Where it makes a site's atoms differ, the largest is given. An NQR line leaves out the hyperfine field of that order, which would split it.", "The remaining notes are on the crystal's structure and ground state.", "r²SCAN+rVV10 can give a metal moments that are too large, or that the real one lacks, and can choose the wrong order.", "r²SCAN puts the magnetic metals Cr, Fe and Co too low in energy beside many of their compounds, so this crystal's energy above the hull may be too high."], "caution": "Some of these results are doubtful; see the notes after them.", "structure": {"cell": {"a": 9.648, "b": 4.794, "c": 18.691}, "sites": [["Ba", "4c", 0.092, 0.25, 0.2109], ["Ba", "4c", 0.2483, 0.25, 0.9566], ["Cr", "4c", 0.1244, 0.25, 0.6307], ["Te", "4c", 0.1742, 0.25, 0.773], ["Te", "4c", 0.3791, 0.25, 0.5693], ["Te", "4c", 0.4977, 0.25, 0.1011]], "relaxed_in": "r²SCAN+rVV10", "starting_structure": "a guess, made by putting other elements into another crystal's structure, and relaxing or resizing it with learned potentials"}, "values": {"sites": {"Ba1": {"Vzz_1e21_V_per_m2": -4.25, "asymmetry": 0.22, "Vzz_axis": "along b", "isotope": "137Ba", "quadrupole_coupling_size_MHz": 24.3, "highest_NQR_line_MHz": 12.2}, "Ba2": {"Vzz_1e21_V_per_m2": -3.1, "asymmetry": 0.19, "Vzz_axis": "at 45° to its shortest bond (to Te)", "isotope": "137Ba", "quadrupole_coupling_size_MHz": 17.7, "highest_NQR_line_MHz": 8.9}, "Cr": {"Vzz_1e21_V_per_m2": 2.28, "asymmetry": 0.24, "isotope": "53Cr", "quadrupole_coupling_size_MHz": 8.28, "highest_NQR_line_MHz": 4.18}, "Te1": {"Vzz_1e21_V_per_m2": 12.9, "asymmetry": 0.25}, "Te2": {"Vzz_1e21_V_per_m2": 9.7, "asymmetry": 0.26}, "Te3": {"Vzz_1e21_V_per_m2": -8.81, "asymmetry": 0.52}}}, "ground_state": {"method": "r²SCAN+rVV10", "program": "dft", "energy_above_hull_meV_per_atom": 88, "magnetic_order": "ferromagnetic"}, "notes_on_the_results": {"notes": ["At Cr, Te1, Te2 and Te3, a coarser mesh of k-points may change the gradient by up to a quarter, or by 0.04 × 10²¹ V/m² where it is small."]}, "run_times": {"this_property": ["r²SCAN+rVV10 single point with electric field gradients, 2 runs (24 atoms, spin-polarised): 2.9 min (112 k-points) and 3.4 min (252 k-points) on 16 vCPUs."]}}